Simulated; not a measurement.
{"formula": "TlAgOsCl6", "space_group": "C2", "property": "relaxed structure and formation energy", "method": {"name": "r²SCAN+rVV10", "program": "our DFT code"}, "notes": ["A learned potential took the relaxation's first steps, and DFT finished it. No distortion of lower symmetry was looked for, except any that an order of spins or orbitals brings, so the crystal may be unstable against one.", "The values with spin–orbit coupling rest on a further run, with no atom moved and the spins started along c. All the others leave it out. In our tests on six compounds, our DFT code and VASP differed by 0.01 eV per atom on average in the coupling's effect on the formation energy.", "The hull is built from a list of measured and predicted phases of these elements, in the same method. Most of those were relaxed by a learned potential and then loosely by DFT, which in a few left the potential's cell as it was.", "In our tests the cohesive energies of 22 transition metals missed by 0.4 eV per atom on average, and a compound carries its elements' errors in proportion.", "Without spin–orbit coupling, which lowers free atoms of Tl, Pb, Bi and Po, the cohesive energy is too high.", "A label such as Cl1 counts that element's sites, in the structure's order.", "The formation energy is relative to hcp Tl, fcc Ag, hcp Os and Cl₂ molecules.", "Our list of phases has no other structure of this formula, so none was compared.", "Its gap is called direct or indirect in the zone of the magnetic cell, which is twice as large as the crystal's primitive cell and folds its bands.", "Its two gaps alone don't show whether spin–orbit coupling has inverted the bands.", "Without a U, the gap in r²SCAN+rVV10 of a compound with moments on an open d shell can be several times too narrow.", "With spin–orbit coupling a gap in r²SCAN+rVV10 is usually too narrow, unless the bands are inverted, so it needn't be nearer the real one than the gap without.", "The magnetic orders were compared without spin–orbit coupling, which is strong on Os, and can change which is lowest.", "r²SCAN+rVV10 can choose the wrong magnetic order, or give one to a crystal that really has none."], "caution": "Some of these results are doubtful; see the notes after them.", "structure": {"cell": {"a": 7.233, "b": 10.611, "c": 6.325, "beta": 94.45}, "sites": [["Tl", "2a", 0, 0, 0], ["Ag", "2b", 0, 0.7226, 0.5], ["Os", "2b", 0, 0.3452, 0.5], ["Cl", "4c", 0.1433, 0.5049, 0.7047], ["Cl", "4c", 0.1686, 0.196, 0.7053], ["Cl", "4c", 0.2369, 0.3372, 0.2661]], "relaxed_in": "r²SCAN+rVV10", "before_relaxation": {"source": "a calculated one from the Alexandria database", "space_group": "P312", "cell": {"a": 6.848, "c": 6.637}, "sites": [["Tl", "1a", 0, 0, 0], ["Ag", "1d", "1/3", "2/3", 0.5], ["Os", "1f", "2/3", "1/3", 0.5], ["Cl", "6l", 0.3927, 0.0455, 0.7028]]}}, "values": {"formation_energy_eV_per_atom": -0.774, "energy_above_hull_meV_per_atom": 69, "cohesive_energy_eV_per_atom": 3.22, "band_gap_eV": 0.39, "gap_is_direct": false, "least_direct_gap_eV": 0.47, "density_g_per_cm3": 4.91, "volume_Å3_per_atom": 26.89, "magnetic_order": "antiferromagnetic", "kind_of_order_is_decided_in_this_method": true, "net_moment_μB_per_formula_unit": 0.0, "formation_energy_with_spin_orbit_eV_per_atom": -0.761, "band_gap_with_spin_orbit_eV": 0.26, "dimensions_of_bonding": 3, "is_polar": true, "nearest_neighbours_Å": {"Os–Cl": 2.33, "Ag–Cl": 2.62, "Tl–Cl": 3.07}, "neighbours": {"Tl": "6 Cl (2 at 3.07, 2 at 3.10 and 2 at 3.15 Å) [TlCl₆ octahedron, angles 76 to 114°]", "Ag": "6 Cl (2 at 2.62, 2 at 2.81 and 2 at 2.83 Å)", "Os": "6 Cl (4 at 2.33 and 2 at 2.35 Å) [OsCl₆ octahedron, angles 87 to 94°]", "Cl1": "1 Os at 2.33 Å, 1 Ag at 2.81 Å and 1 Tl at 3.07 Å", "Cl2": "1 Os at 2.33 Å, 1 Ag at 2.83 Å and 1 Tl at 3.10 Å", "Cl3": "1 Os at 2.35 Å, 1 Ag at 2.62 Å (Os–Cl–Ag 101°) and 1 Tl at 3.15 Å"}, "shortest_distances_of_other_pairs_Å": {"Ag–Os": 3.84}, "lowest_mixture_of_other_formulas": [{"formula": "Ag2OsCl6", "space_group": "P-1", "share_of_atoms": 0.5, "formation_energy_eV_per_atom": -0.681, "structure_is_from": "our own calculations"}, {"formula": "Tl2OsCl6", "space_group": "I4/mmm", "share_of_atoms": 0.5, "formation_energy_eV_per_atom": -1.005, "structure_is_by_analogy": true}], "energy_above_that_mixture_meV_per_atom": 69}, "notes_on_the_results": {"notes": ["The crystal's relaxation began in space group P312 with 9 atoms in the primitive cell, and didn't keep that symmetry.", "Through its 6 Cl, Tl shares corners with 6 Ag and 6 Os. Through its 6 Cl, Ag shares edges with 3 Os, and corners with 6 Tl. Through its 6 Cl, Os shares edges with 3 Ag, and corners with 6 Tl.", "Against the structure on which the magnetic orders were first compared, the lowest one's relaxation strains the crystal by up to 9.4% and shifts atoms by up to 0.47 Å.", "The search for the ground state also went on from the structure and moments of another calculation of this crystal, which had ended lower than its usual starts, and whose times aren't counted here."], "on_the_method": {"known_error": "On compounds with a large volume per atom in our tests, it missed measured formation enthalpies by 0.06 eV per atom and volumes by 1.7% on average. Its competing phases and elements may have used any of our builds. Put on one zero, their energies agreed within 0.13 meV per atom in nine of ten, but about one magnetic run in fifty ended in another state."}}, "run_times": {"relaxation_and_ground_state": ["The learned potential PET-MAD, first guess at the structure, which DFT may not use (9 atoms): 15 s on 4 vCPUs (AMD EPYC).", "Our DFT code, r²SCAN+rVV10 single point, 5 runs (9 atoms): from 14 s (150 k-points, light settings) to 35 s (192 k-points, spin-polarised, light settings) on 4 vCPUs (Intel Xeon), summing to 2.1 min.", "Our DFT code, r²SCAN+rVV10 single point, 6 runs (18 atoms, spin-polarised, light settings): from 11 s (75 k-points) to 89 s (96 k-points) on 16 vCPUs (Intel Xeon), summing to 3.3 min.", "Our DFT code, r²SCAN+rVV10 relaxation, 7 runs (spin-polarised): from 11 s (18 atoms, 40 k-points, 2 steps) to 3.4 min (18 atoms, 256 k-points, 4 steps) on 16 vCPUs, summing to 7.0 min.", "Our DFT code, r²SCAN+rVV10 single point (18 atoms, 75 k-points, spin-polarised): 3.2 min on 4 vCPUs (Intel Xeon).", "Our DFT code, r²SCAN+rVV10 relaxation, 2 runs (18 atoms, 45 k-points, spin-polarised): 3.4 min (7 steps) and 6.3 min (8 steps) on 4 vCPUs (Intel Xeon).", "Our DFT code, r²SCAN+rVV10 relaxation, 2 runs (18 atoms, 75 k-points, spin-polarised, 2 steps): 40 to 52 s each on 16 vCPUs (Intel Xeon).", "Our DFT code, r²SCAN+rVV10 single point with band energies (18 atoms, 75 k-points, bands at 80 k-points, spin-polarised): 53 s on 16 vCPUs (Intel Xeon).", "Our DFT code, r²SCAN+rVV10 single point with band energies, 3 runs (18 atoms, spin-polarised): from 44 s (24 k-points, bands at 13 k-points) to 6.3 min (75 k-points, bands at 17 k-points) on 4 vCPUs (Intel Xeon), summing to 9.5 min.", "Our DFT code, r²SCAN+rVV10+SOC single point with band energies (18 atoms, 24 k-points, bands at 13 k-points): 8.6 min on 4 vCPUs (Intel Xeon).", "Our DFT code, r²SCAN+rVV10+SOC single point with band energies (18 atoms, 24 k-points, with a search for the band edges over many further k-points): 20 min on 16 vCPUs (Intel Xeon).", "Together these used 11 vCPU-hours."]}}